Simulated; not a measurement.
{"formula": "Nd2MgRuO6", "space_group": "P2_1/c", "property": "lattice thermal conductivity", "of": {"temperature_K": 600}, "method": {"name": "the phonons' Boltzmann equation with three-phonon, four-phonon and isotope scattering but none by spins, and wave-like tunnelling between branches, on forces from r²SCAN", "program": "Our DFT code, phono3py 4.13 and FourPhonon 1.3, with our own scripts for the force constants", "known_error": "Our test against measurement left out runs that failed such a check."}, "notes": ["The crystal is taken as perfectly ordered, and any mixing of its elements on one kind of site, as in a solid solution, would usually lower the conductivity, and greatly if their masses differ widely.", "The forces are those of the ferromagnetic state that was calculated, at 0 K. Heat that the spins carry is left out, and so is their scattering of phonons. That scattering would lower the lattice's part, above all where the spins are disordered. In our test at 300 K, MnF₂, MnO and MnTe, and NiO and Fe₂O₃ with a U, came out at 0.7 to 1.4 times their measured conductivities, but Cr₂O₃ at 3.4 times.", "Wavevectors q are in the reciprocal axes of the conventional cell.", "Our tests of these vibrations against measurement had no crystal with a partly filled 4f shell in the core.", "The remaining notes are on the crystal's structure and ground state.", "Nd is calculated as trivalent, with its 4f electrons held in the core, so their moment and levels are left out. Its PAW file is pslibrary's, regenerated with an added f projector that was set by agreement with VASP.", "r²SCAN can choose the wrong magnetic order, or give one to a crystal that really has none."], "caution": "Some of these results are doubtful; see the notes after them.", "values": {"conductivity_W_per_m_K": null}, "structure": {"cell": {"a": 5.47, "b": 5.692, "c": 9.437, "beta": 124.7}, "sites": [["Nd", "4e", 0.267, 0.0626, 0.7509], ["Mg", "2a", 0, 0, 0], ["Ru", "2d", 0.5, 0, 0.5], ["O", "4e", 0.1612, 0.0222, 0.2547], ["O", "4e", 0.2488, 0.6984, 0.0451], ["O", "4e", 0.3524, 0.2057, 0.0512]], "relaxed_in": "r²SCAN", "starting_structure": "a calculated one from the Open Quantum Materials Database"}, "ground_state": {"method": "r²SCAN", "program": "our DFT code", "energy_above_hull_meV_per_atom": 0, "magnetic_order_without_4f_moments": "ferromagnetic", "kind_of_order_is_decided_in_this_method": false}, "notes_on_the_results": {"notes": ["The conductivity isn't settled, since the fitted force constants miss the cubic forces by 31.7%, where the limit is 25%. That is a failure of the fit, which in a magnet or a metal can come of the electrons changing their state as the atoms move.", "The solution itself came to 2.91 W/(m K), as a mean over directions. That and the figures below may be far off, and count as no values. The force constants were fitted to the forces in 70 randomly displaced supercells, with Born charges found by perturbation theory in our DFT code with PBEsol+U, on the crystal as relaxed in that, with a U of 3.5 eV on Ru.", "By direction, the solution came to 3.12 W/(m K) along a, 2.53 along b and 3.13 along c, and its principal values are 2.53, 3.05 and 3.14. The lowest lies along b.", "The heat capacity is 3.22 MJ/(m³ K). In displacements as large as classical thermal motion's, the cubic forces are 22% of the harmonic ones. The strongest bonds set that figure, which says little of a loosely held atom. Over all the modes, most of which carry little heat, the phonons' widths are on average 4.6% of their frequencies. Four-phonon collisions make 6% of the scattering of those that carry the heat.", "Half of the heat is carried by phonons below 54 cm⁻¹, and nine tenths below 206, in a spectrum that reaches 685. Half is carried by free paths of over 22 nm, in modes that hold 0.46% of the heat capacity. Half is carried by phonons that are faster than 2.9 km/s, and half by those that live longer than 6.7 ps. These medians follow whichever modes still carry the heat, so more scattering can raise them.", "By frequency, in steps of 50 cm⁻¹ from zero, the shares of the heat are 42, 40, 5, 3, 1, 1, 1, 1, 1 and 1%, with 4% above 500. By branch, counted from the lowest at each wavevector, the first 6 carry 22, 27, 27, 3, 3 and 1%, and the other 54 together 17%.", "These are the 8 modes with the largest shares of the heat on this mesh of 315 wavevectors, each with its number of equivalent wavevectors, its frequency, speed and lifetime, and their joint share: branch 3 at q = (1/9, 0, 0), ×2, 51 cm⁻¹, 5.8 km/s, 16 ps, 4.6%; branch 3 at q = (1/9, 0, −1/5), ×2, 46 cm⁻¹, 5.7 km/s, 17 ps, 4.5%; branch 2 at q = (0, 1/7, 0), ×2, 30 cm⁻¹, 3.5 km/s, 28 ps, 3.2%; branch 3 at q = (1/9, 1/7, 0), ×4, 67 cm⁻¹, 5.3 km/s, 6.6 ps, 2.7%; branch 3 at q = (0, 1/7, 1/5), ×4, 69 cm⁻¹, 5.0 km/s, 7.1 ps, 2.6%; branch 3 at q = (1/9, 1/7, −1/5), ×4, 66 cm⁻¹, 5.1 km/s, 6.8 ps, 2.6%; branch 2 at q = (0, 0, 1/5), ×2, 28 cm⁻¹, 3.3 km/s, 27 ps, 2.5%; branch 3 at q = (0, 0, 1/5), ×2, 49 cm⁻¹, 5.4 km/s, 10.0 ps, 2.4%. The modes nearest Γ also stand for the longer waves that the mesh misses, so their shares, and those of the lowest frequencies, depend on the mesh.", "It would be 5% higher without four-phonon scattering, the same with one isotope of each element, and the same by relaxation times, which treat every collision as resisting the flow. Tunnelling between modes gives 21% of it, or 0.60 W/(m K), which is left out of the shares of the heat above. Our own correction for the longest sound waves, which phono3py's mesh samples poorly, gives 15% of the conductivity. In grains of 100 nm, whose walls scatter every phonon, it is 2.34 W/(m K), or 80% as much. That includes 0.60 W/(m K) of tunnelling, which was calculated again with the walls' scattering added to the modes' widths. Of the heat in those grains, tunnelling aside, half is carried below 66 cm⁻¹ and nine tenths below 338, and the lowest three branches carry 70%. With tunnelling, the conductivity within such a grain is 2.44 W/(m K) along a, 2.09 along b and 2.50 along c. Tunnelling isn't calculated again for the mean values without four-phonon scattering and with one isotope of each element, but is held at 0.60 W/(m K).", "By the fitted force constants, the lowest optical mode at Γ is 92 cm⁻¹, with 86% of its kinetic energy on Nd; and the lowest mode of the waves that double the cell, at q = (0, 0, 1/2), is 62 cm⁻¹, with 69% of its kinetic energy on Nd, 14% on O and 13% on Ru. A mode can be low because its atoms are heavy, so these shares needn't show which atom is held most loosely.", "At 600 K its phonons are strongly damped. Heat then also shifts their frequencies, which is left out, and can change the value by a third or more. The 4f levels of Nd, which scatter phonons and hold heat in a real crystal, are left out.", "A separate calculation of its harmonic spectrum, by frozen waves, found no imaginary mode at its own wavevectors.", "The remaining notes are on the crystal's structure and ground state.", "The magnetic order is undecided, since the lowest states are too close to rank with confidence.", "Without a U, the gap in r²SCAN of a compound with moments on an open d shell can be several times too narrow.", "The ground state leaves out spin–orbit coupling, which is strong on Ru, and can change or remove the moments, and with them the order and any gap."]}, "run_times": {"this_property": ["Drawing of randomly displaced supercells: 3 s on 4 vCPUs (AMD EPYC).", "Our DFT code, r²SCAN single point, 74 runs (spin-polarised): from 66 s (80 atoms, 18 k-points) to 7.2 min (100 atoms, 48 k-points) on 16 vCPUs (AMD EPYC), summing to 3.4 h.", "Our DFT code, PBEsol+U single point, 4 runs (20 atoms, spin-polarised): from 10 s (24 k-points, light settings) to 27 s (36 k-points) on 4 vCPUs (AMD EPYC), summing to 75 s.", "Our DFT code, PBEsol+U single point (20 atoms, 168 k-points, spin-polarised): 28 s on 16 vCPUs (AMD EPYC).", "Our DFT code, PBEsol+U search for the lowest filling of the orbitals, 2 runs (20 atoms, 12 k-points, spin-polarised, light settings): 10 s to 2.4 min each on 4 vCPUs (AMD EPYC).", "Our DFT code, PBEsol+U relaxation (20 atoms, 36 k-points, spin-polarised, 10 steps): 83 s on 16 vCPUs (AMD EPYC).", "Our DFT code, PBEsol+U single point with band energies, 4 runs (20 atoms, 168 k-points, spin-polarised): from 21 s (bands at 22 k-points) to 32 s (bands at 100 k-points) on 16 vCPUs (AMD EPYC), summing to 1.8 min.", "Our DFT code, PBEsol+U DFPT permittivity and Born charges with their ground state (20 atoms, 96 k-points, 384-point k-mesh for the field's response in a reduced basis, spin-polarised): 5.9 min on 16 vCPUs (AMD EPYC).", "phono3py and FourPhonon, phonon Boltzmann transport with three-phonon scattering and randomly sampled four-phonon processes, after a fit of force constants to given forces (20 atoms, 315 three-phonon q-points): 4.4 min on 16 vCPUs (Intel Xeon).", "Together these used 58 vCPU-hours."]}}